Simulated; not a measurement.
{"material": "amorphous Y₂O₃ on Si", "family": "amorphous insulators on silicon, germanium and other cubic channels", "design": {"channel": "Si", "host": "Y", "guest": null, "share": 0.3, "nitrogen": 0}, "what": "one periodic stack of amorphous Y₂O₃ and Si(001), with two interfaces", "formula": "Y44O82Si88", "method": "A stack is periodic, with two abrupt interfaces on Si(001), and has no native oxide, interlayer, hydrogen or fixed charge. The insulator has just enough extra anions to take the electrons of the faces' cut bonds. The insulator was melted and quenched between the faces by the learned potential PET-MAD, with every mass set to 25 u, under restraints that keep the channel whole, its back bonds free of anions, the anions apart and the film unpolarised. Then r²SCAN relaxed it for up to about eight steps at one k-point, with the channel's inner planes held, and lined up the two sides by the potentials at their atoms. The insulator's edges are medians over 6 cells of the glass alone, which PET-MAD quenched and r²SCAN relaxed. They are from PBE0 with 1/ε∞ of exact exchange, in one snapshot of PET-MAD's zero-point and 300 K vibrations. The channel's edges are HSE06's at r²SCAN's lattice, with the valence edge raised as spin–orbit coupling raises r²SCAN's. The code is our DFT code, but for the channel's lattice and spin–orbit shift and the glass's ε∞, which are VASP's.", "check_against_measurements": {"summary": "This method failed its check, against internal photoemission from one group on 12 channels and photoemission from seven groups on silicon. Between channels, a change in the insulator's conduction edge over the channel's valence edge was 0.68 eV off (root mean square), where 0.5 was allowed and predicting no change gives 0.70. A change of insulator was 0.69 eV off for electrons, against 0.64, and 0.87 for holes, against 0.92. Without silica, both were about twice as far off as predicting no change. Against internal photoemission, the conduction edges of insulators other than silica lay 0.5 eV too low on silicon, on average, and 0.5 eV too high on germanium. Barriers for holes were 0.7 eV too high on average, and Al₂O₃'s and HfO₂'s on silicon 0.9 to 2.3 eV too high. Nine of the alloy channels weren't compared, SiGe among them. The channel's gap, which the barrier for electrons subtracts, is unchecked, as are the density, the permittivity and the bonds.", "properties": {}}, "caveats": ["The potential feels no long-range field, and it sets where the ions near the interface end up, and so the interface's dipole. Melting eight pairs again in r²SCAN moved their mean barriers by up to 0.7 eV, and the standard errors leave that out.", "A stack has a gap if r²SCAN gives it over 0.3 eV at its one k-point. The others are averaged in, and the mean is unsound if they are the majority.", "By our own rule, a cell is partly crystallised if its cations' strongest Bragg peak is over half a perfect crystal's. Glassy ones have 0.15 to 0.4 of it, and some lie between.", "The hybrid's gaps of these glasses can miss those of real films by about 2 eV either way. Silica's is 9.9 eV against a measured 8.9 (Afanas'ev and Stesmans, 2000)."], "against_photoemission": "In this design's mean, the insulator's conduction edge over the channel's valence edge is 0.16 eV below the median of 2 series of measurements (whose values span 0.4 eV), and the barrier for holes is 0.18 eV below the median of 2 series of measurements (whose values span 0.8 eV).", "this_stack": {"electron_barrier_ev": 1.659, "hole_barrier_ev": 2.687, "r2scan_gap_at_one_k_point_ev": 1.201}, "mean_of_all_stacks": {"electron_barrier_ev": 1.638, "hole_barrier_ev": 2.708, "percent_with_a_gap": 100.0}, "partly_crystallised": false, "strongest_bragg_peak_of_the_cations": 0.357, "mean_atom_of_the_channel_faces": {"bonds_to_insulator_anions": 2.0, "bonds_to_insulator_cations": 0.0, "bonds_along_the_face": 0.0, "share_with_under_four_bonds": 0.0}, "largest_force_left_ev_angstrom": 0.026, "quench_ps": 13.8, "structure_from_learned_potential": {"lattice_angstrom": [[10.88, 0.0, 0.0], [0.0, 10.88, 0.0], [0.0, 0.0, 30.753]], "sites_fractional": [["Si", 0.9798, 0.9767, 0.4441], ["Si", 0.2805, 0.2672, 0.4445], ["Si", 0.9831, 0.4944, 0.4447], ["Si", 0.2798, 0.7829, 0.4464], ["Si", 0.4853, 0.9962, 0.4357], ["Si", 0.7865, 0.2747, 0.4485], ["Si", 0.4846, 0.4838, 0.448], ["Si", 0.7684, 0.771, 0.4413], ["Si", 0.131, 0.3806, 0.4034], ["Si", 0.3731, 0.1321, 0.394], ["Si", 0.1271, 0.8738, 0.4006], ["Si", 0.3801, 0.6302, 0.4029], ["Si", 0.6318, 0.3771, 0.4037], ["Si", 0.882, 0.1294, 0.4012], ["Si", 0.6274, 0.8773, 0.397], ["Si", 0.8753, 0.627, 0.3975], ["Si", 0.0066, 0.2543, 0.3561], ["Si", 0.2464, 0.0004, 0.3537], ["Si", 0.0042, 0.7501, 0.3543], ["Si", 0.2521, 0.5053, 0.3566], ["Si", 0.508, 0.2556, 0.3545], ["Si", 0.7535, 0.007, 0.3548], ["Si", 0.5017, 0.7491, 0.3545], ["Si", 0.7485, 0.5007, 0.3549], ["Si", 0.125, 0.125, 0.3096], ["Si", 0.375, 0.375, 0.3096], ["Si", 0.125, 0.625, 0.3096], ["Si", 0.375, 0.875, 0.3096], ["Si", 0.625, 0.125, 0.3096], ["Si", 0.875, 0.375, 0.3096], ["Si", 0.625, 0.625, 0.3096], ["Si", 0.875, 0.875, 0.3096], ["Si", 0.0, 0.0, 0.2653], ["Si", 0.25, 0.25, 0.2653], ["Si", 0.0, 0.5, 0.2653], ["Si", 0.25, 0.75, 0.2653], ["Si", 0.5, 0.0, 0.2653], ["Si", 0.75, 0.25, 0.2653], ["Si", 0.5, 0.5, 0.2653], ["Si", 0.75, 0.75, 0.2653], ["Si", 0.125, 0.375, 0.2211], ["Si", 0.375, 0.125, 0.2211], ["Si", 0.125, 0.875, 0.2211], ["Si", 0.375, 0.625, 0.2211], ["Si", 0.625, 0.375, 0.2211], ["Si", 0.875, 0.125, 0.2211], ["Si", 0.625, 0.875, 0.2211], ["Si", 0.875, 0.625, 0.2211], ["Si", 0.0, 0.25, 0.1769], ["Si", 0.25, 0.0, 0.1769], ["Si", 0.0, 0.75, 0.1769], ["Si", 0.25, 0.5, 0.1769], ["Si", 0.5, 0.25, 0.1769], ["Si", 0.75, 0.0, 0.1769], ["Si", 0.5, 0.75, 0.1769], ["Si", 0.75, 0.5, 0.1769], ["Si", 0.125, 0.125, 0.1327], ["Si", 0.375, 0.375, 0.1327], ["Si", 0.125, 0.625, 0.1327], ["Si", 0.375, 0.875, 0.1327], ["Si", 0.625, 0.125, 0.1327], ["Si", 0.875, 0.375, 0.1327], ["Si", 0.625, 0.625, 0.1327], ["Si", 0.875, 0.875, 0.1327], ["Si", 0.0011, 0.0001, 0.086], ["Si", 0.2466, 0.2571, 0.0895], ["Si", 0.9941, 0.5022, 0.0871], ["Si", 0.2526, 0.751, 0.0867], ["Si", 0.4987, 0.9984, 0.0894], ["Si", 0.7567, 0.2485, 0.0876], ["Si", 0.4969, 0.5019, 0.0877], ["Si", 0.7539, 0.7479, 0.0879], ["Si", 0.1238, 0.3814, 0.0434], ["Si", 0.3795, 0.1367, 0.0487], ["Si", 0.1324, 0.8796, 0.0414], ["Si", 0.3764, 0.6267, 0.0401], ["Si", 0.6322, 0.3803, 0.047], ["Si", 0.8833, 0.1295, 0.0388], ["Si", 0.6234, 0.8693, 0.0455], ["Si", 0.8753, 0.6287, 0.0395], ["Si", 0.0412, 0.235, 0.9943], ["Si", 0.2533, 0.0275, 0.0026], ["Si", 0.0195, 0.7426, 0.9959], ["Si", 0.2215, 0.5275, 0.9982], ["Si", 0.5226, 0.2423, 0.005], ["Si", 0.7254, 0.015, 0.0036], ["Si", 0.529, 0.7255, 0.9965], ["Si", 0.7333, 0.5092, 0.9974], ["Y", 0.1657, 0.0964, 0.6286], ["O", 0.4009, 0.7899, 0.6947], ["Y", 0.9204, 0.1501, 0.8196], ["O", 0.8624, 0.5983, 0.6467], ["O", 0.4004, 0.2096, 0.5573], ["O", 0.5322, 0.0699, 0.4784], ["Y", 0.8396, 0.6108, 0.5355], ["Y", 0.0409, 0.4996, 0.8001], ["O", 0.2783, 0.9703, 0.7963], ["O", 0.6375, 0.4543, 0.8712], ["O", 0.9749, 0.7891, 0.9481], ["O", 0.5252, 0.4034, 0.5989], ["O", 0.2234, 0.9747, 0.5714], ["O", 0.0909, 0.1674, 0.6938], ["O", 0.8331, 0.5642, 0.8111], ["Y", 0.1445, 0.0728, 0.9052], ["O", 0.3185, 0.5673, 0.7409], ["O", 0.4179, 0.3742, 0.6839], ["Y", 0.891, 0.2928, 0.5585], ["O", 0.7291, 0.692, 0.8906], ["O", 0.2224, 0.6839, 0.8295], ["Y", 0.7573, 0.1124, 0.6347], ["O", 0.0495, 0.4353, 0.7033], ["O", 0.3834, 0.4811, 0.8805], ["O", 0.1038, 0.155, 0.8431], ["O", 0.6328, 0.1501, 0.8951], ["O", 0.9806, 0.7397, 0.5658], ["Y", 0.5435, 0.7168, 0.536], ["Y", 0.2024, 0.6882, 0.7058], ["Y", 0.2798, 0.1851, 0.8121], ["O", 0.2408, 0.2942, 0.6278], ["Y", 0.4921, 0.3024, 0.8877], ["O", 0.8431, 0.3154, 0.8645], ["O", 0.748, 0.2231, 0.497], ["Y", 0.8123, 0.214, 0.9217], ["Y", 0.5156, 0.6126, 0.7214], ["O", 0.3883, 0.3688, 0.4595], ["O", 0.2394, 0.2006, 0.489], ["Y", 0.2126, 0.3091, 0.5536], ["O", 0.6209, 0.2299, 0.67], ["O", 0.6783, 0.727, 0.7465], ["O", 0.2458, 0.7375, 0.4946], ["Y", 0.4661, 0.8678, 0.6294], ["Y", 0.2274, 0.3282, 0.7021], ["O", 0.5397, 0.0114, 0.7535], ["O", 0.825, 0.089, 0.7011], ["O", 0.4946, 0.7818, 0.9489], ["O", 0.5422, 0.4554, 0.7716], ["O", 0.9736, 0.7834, 0.8538], ["O", 0.6573, 0.926, 0.6506], ["O", 0.3341, 0.1927, 0.7412], ["Y", 0.5286, 0.2674, 0.7367], ["O", 0.2859, 0.4914, 0.557], ["O", 0.0549, 0.1751, 0.5709], ["O", 0.5181, 0.9224, 0.553], ["O", 0.8661, 0.8211, 0.6948], ["Y", 0.6035, 0.0704, 0.823], ["O", 0.7614, 0.4422, 0.7154], ["Y", 0.9007, 0.2873, 0.7127], ["O", 0.1274, 0.6409, 0.9813], ["Y", 0.9987, 0.982, 0.705], ["Y", 0.7007, 0.7284, 0.8189], ["O", 0.1389, 0.1191, 0.9847], ["O", 0.0413, 0.5196, 0.876], ["O", 0.026, 0.4449, 0.5635], ["O", 0.188, 0.5972, 0.6418], ["O", 0.7403, 0.9189, 0.8329], ["Y", 0.8365, 0.5138, 0.8882], ["O", 0.2531, 0.4609, 0.954], ["Y", 0.5401, 0.6103, 0.9013], ["O", 0.7165, 0.7136, 0.4864], ["O", 0.9427, 0.3286, 0.781], ["O", 0.4768, 0.2341, 0.8189], ["O", 0.7871, 0.4369, 0.9553], ["O", 0.5012, 0.6907, 0.8358], ["O", 0.9238, 0.0647, 0.8944], ["O", 0.7503, 0.441, 0.5589], ["O", 0.4179, 0.7086, 0.5895], ["O", 0.619, 0.1239, 0.9929], ["O", 0.3658, 0.0427, 0.653], ["Y", 0.1493, 0.6265, 0.5416], ["O", 0.0363, 0.6664, 0.7551], ["Y", 0.5728, 0.3406, 0.5365], ["Y", 0.5208, 0.9968, 0.9335], ["O", 0.0339, 0.0174, 0.4899], ["Y", 0.3817, 0.5332, 0.6208], ["Y", 0.678, 0.0348, 0.5302], ["O", 0.5335, 0.5245, 0.4961], ["Y", 0.3676, 0.5293, 0.8103], ["O", 0.8866, 0.3849, 0.4636], ["Y", 0.7012, 0.9288, 0.7207], ["Y", 0.1115, 0.7096, 0.8941], ["Y", 0.696, 0.4484, 0.6396], ["Y", 0.0853, 0.8455, 0.796], ["O", 0.0158, 0.5764, 0.4873], ["O", 0.1656, 0.8784, 0.7242], ["O", 0.8225, 0.983, 0.5746], ["O", 0.8689, 0.3084, 0.6324], ["Y", 0.1936, 0.3851, 0.8932], ["O", 0.3278, 0.0007, 0.9585], ["O", 0.6223, 0.6081, 0.9805], ["Y", 0.7243, 0.3929, 0.8025], ["O", 0.0097, 0.9608, 0.6324], ["O", 0.4831, 0.2939, 0.959], ["O", 0.7067, 0.7108, 0.5749], ["Y", 0.8356, 0.8037, 0.6221], ["Y", 0.4536, 0.2299, 0.6294], ["Y", 0.0237, 0.9554, 0.5568], ["O", 0.7347, 0.9608, 0.9543], ["O", 0.5636, 0.5903, 0.6571], ["Y", 0.0219, 0.4836, 0.6349], ["O", 0.9655, 0.9912, 0.7769], ["O", 0.8636, 0.8821, 0.4567], ["Y", 0.8411, 0.8786, 0.8966], ["O", 0.4873, 0.9612, 0.8687], ["O", 0.2979, 0.2126, 0.889], ["O", 0.3803, 0.8984, 0.4584], ["O", 0.7184, 0.2014, 0.7832], ["O", 0.6558, 0.1826, 0.5764], ["Y", 0.354, 0.035, 0.525], ["Y", 0.8542, 0.6301, 0.7207], ["Y", 0.3538, 0.8436, 0.8423], ["O", 0.0159, 0.2764, 0.9445], ["O", 0.2008, 0.8891, 0.8857], ["O", 0.2149, 0.3928, 0.8147], ["Y", 0.3485, 0.9809, 0.7269]]}, "structure_after_r2scan": {"lattice_angstrom": [[10.88, 0.0, 0.0], [0.0, 10.88, 0.0], [0.0, 0.0, 30.753]], "sites_fractional": [["Si", 0.9745, 0.9758, 0.4432], ["Si", 0.2777, 0.2617, 0.4438], ["Si", 0.9794, 0.4899, 0.443], ["Si", 0.2746, 0.7783, 0.445], ["Si", 0.4807, 0.9919, 0.435], ["Si", 0.7802, 0.2721, 0.4467], ["Si", 0.4806, 0.4787, 0.4473], ["Si", 0.7648, 0.7681, 0.4408], ["Si", 0.129, 0.3768, 0.403], ["Si", 0.3709, 0.1288, 0.3933], ["Si", 0.1227, 0.8726, 0.4004], ["Si", 0.3776, 0.627, 0.4024], ["Si", 0.6276, 0.3751, 0.4029], ["Si", 0.8783, 0.1279, 0.4002], ["Si", 0.6241, 0.8741, 0.3968], ["Si", 0.8729, 0.6252, 0.3971], ["Si", 0.0045, 0.2523, 0.3555], ["Si", 0.244, 0.9976, 0.3533], ["Si", 0.0019, 0.7487, 0.3539], ["Si", 0.2503, 0.5025, 0.3561], ["Si", 0.5054, 0.2535, 0.3539], ["Si", 0.751, 0.0041, 0.3544], ["Si", 0.4993, 0.7466, 0.3541], ["Si", 0.7466, 0.4988, 0.3544], ["Si", 0.125, 0.125, 0.3096], ["Si", 0.375, 0.375, 0.3096], ["Si", 0.125, 0.625, 0.3096], ["Si", 0.375, 0.875, 0.3096], ["Si", 0.625, 0.125, 0.3096], ["Si", 0.875, 0.375, 0.3096], ["Si", 0.625, 0.625, 0.3096], ["Si", 0.875, 0.875, 0.3096], ["Si", 0.0, 0.0, 0.2653], ["Si", 0.25, 0.25, 0.2653], ["Si", 0.0, 0.5, 0.2653], ["Si", 0.25, 0.75, 0.2653], ["Si", 0.5, 0.0, 0.2653], ["Si", 0.75, 0.25, 0.2653], ["Si", 0.5, 0.5, 0.2653], ["Si", 0.75, 0.75, 0.2653], ["Si", 0.125, 0.375, 0.2211], ["Si", 0.375, 0.125, 0.2211], ["Si", 0.125, 0.875, 0.2211], ["Si", 0.375, 0.625, 0.2211], ["Si", 0.625, 0.375, 0.2211], ["Si", 0.875, 0.125, 0.2211], ["Si", 0.625, 0.875, 0.2211], ["Si", 0.875, 0.625, 0.2211], ["Si", 0.0, 0.25, 0.1769], ["Si", 0.25, 0.0, 0.1769], ["Si", 0.0, 0.75, 0.1769], ["Si", 0.25, 0.5, 0.1769], ["Si", 0.5, 0.25, 0.1769], ["Si", 0.75, 0.0, 0.1769], ["Si", 0.5, 0.75, 0.1769], ["Si", 0.75, 0.5, 0.1769], ["Si", 0.125, 0.125, 0.1327], ["Si", 0.375, 0.375, 0.1327], ["Si", 0.125, 0.625, 0.1327], ["Si", 0.375, 0.875, 0.1327], ["Si", 0.625, 0.125, 0.1327], ["Si", 0.875, 0.375, 0.1327], ["Si", 0.625, 0.625, 0.1327], ["Si", 0.875, 0.875, 0.1327], ["Si", 0.0015, 0.9982, 0.0864], ["Si", 0.2476, 0.2553, 0.0891], ["Si", 0.9949, 0.5002, 0.0869], ["Si", 0.2525, 0.7483, 0.0866], ["Si", 0.4986, 0.9978, 0.089], ["Si", 0.7566, 0.2467, 0.088], ["Si", 0.497, 0.5006, 0.0878], ["Si", 0.7531, 0.7472, 0.0878], ["Si", 0.1206, 0.3748, 0.0427], ["Si", 0.3784, 0.1335, 0.0475], ["Si", 0.1293, 0.8747, 0.0416], ["Si", 0.372, 0.6199, 0.0395], ["Si", 0.63, 0.3755, 0.0474], ["Si", 0.8793, 0.1238, 0.0392], ["Si", 0.6197, 0.8654, 0.0448], ["Si", 0.8728, 0.6251, 0.0397], ["Si", 0.0345, 0.2259, 0.9945], ["Si", 0.2497, 0.0211, 0.003], ["Si", 0.0163, 0.7372, 0.9961], ["Si", 0.2161, 0.519, 0.9966], ["Si", 0.5223, 0.2392, 0.0039], ["Si", 0.7219, 0.0105, 0.0029], ["Si", 0.5245, 0.7191, 0.9965], ["Si", 0.7302, 0.5046, 0.9982], ["Y", 0.1567, 0.0805, 0.6279], ["O", 0.393, 0.779, 0.6937], ["Y", 0.917, 0.142, 0.82], ["O", 0.8622, 0.5891, 0.6457], ["O", 0.3931, 0.1971, 0.5577], ["O", 0.5267, 0.0636, 0.4784], ["Y", 0.8373, 0.5988, 0.534], ["Y", 0.0329, 0.4862, 0.7995], ["O", 0.269, 0.956, 0.7968], ["O", 0.6301, 0.442, 0.8699], ["O", 0.9705, 0.7809, 0.9479], ["O", 0.5198, 0.3901, 0.599], ["O", 0.2146, 0.9643, 0.5695], ["O", 0.0818, 0.1513, 0.6922], ["O", 0.8247, 0.5486, 0.8092], ["Y", 0.1368, 0.0606, 0.906], ["O", 0.3153, 0.5633, 0.7419], ["O", 0.4078, 0.3602, 0.6846], ["Y", 0.8783, 0.2789, 0.559], ["O", 0.7224, 0.6759, 0.8901], ["O", 0.215, 0.6702, 0.8304], ["Y", 0.7433, 0.0984, 0.6344], ["O", 0.0387, 0.4179, 0.7024], ["O", 0.3765, 0.4639, 0.8798], ["O", 0.0973, 0.1647, 0.8471], ["O", 0.625, 0.135, 0.8937], ["O", 0.9762, 0.7283, 0.5638], ["Y", 0.5418, 0.7069, 0.536], ["Y", 0.1968, 0.6766, 0.7055], ["Y", 0.2731, 0.1688, 0.8125], ["O", 0.2294, 0.2813, 0.6274], ["Y", 0.4854, 0.2881, 0.887], ["O", 0.8316, 0.299, 0.8649], ["O", 0.7423, 0.2175, 0.4948], ["Y", 0.805, 0.191, 0.9218], ["Y", 0.5106, 0.5926, 0.7208], ["O", 0.3854, 0.3629, 0.4589], ["O", 0.2367, 0.1933, 0.4881], ["Y", 0.2014, 0.295, 0.5532], ["O", 0.5984, 0.189, 0.6722], ["O", 0.669, 0.7122, 0.7459], ["O", 0.2399, 0.7316, 0.4931], ["Y", 0.458, 0.8529, 0.6293], ["Y", 0.2157, 0.3103, 0.7019], ["O", 0.5293, 0.9963, 0.754], ["O", 0.817, 0.0744, 0.7003], ["O", 0.4901, 0.7721, 0.9482], ["O", 0.5352, 0.4402, 0.7716], ["O", 0.9659, 0.7647, 0.8533], ["O", 0.6502, 0.9085, 0.6494], ["O", 0.3221, 0.1762, 0.7412], ["Y", 0.5177, 0.2474, 0.7373], ["O", 0.2762, 0.4768, 0.5562], ["O", 0.0433, 0.1618, 0.5716], ["O", 0.5155, 0.9116, 0.5518], ["O", 0.8572, 0.8084, 0.6954], ["Y", 0.5972, 0.0542, 0.8225], ["O", 0.749, 0.4337, 0.7106], ["Y", 0.8846, 0.2756, 0.7114], ["O", 0.1241, 0.6358, 0.9817], ["Y", 0.9899, 0.969, 0.7054], ["Y", 0.6911, 0.7104, 0.8185], ["O", 0.1351, 0.112, 0.9849], ["O", 0.0336, 0.5038, 0.8746], ["O", 0.0163, 0.4313, 0.5627], ["O", 0.1832, 0.5818, 0.6422], ["O", 0.7307, 0.9004, 0.8323], ["Y", 0.83, 0.4972, 0.8882], ["O", 0.2394, 0.4556, 0.951], ["Y", 0.5333, 0.594, 0.9017], ["O", 0.715, 0.7118, 0.4866], ["O", 0.9315, 0.3175, 0.7799], ["O", 0.4696, 0.2183, 0.8177], ["O", 0.7824, 0.4338, 0.9556], ["O", 0.4924, 0.6764, 0.8367], ["O", 0.9183, 0.0487, 0.8917], ["O", 0.7428, 0.4314, 0.5577], ["O", 0.4086, 0.6966, 0.5874], ["O", 0.6183, 0.1216, 0.9909], ["O", 0.3543, 0.0276, 0.6522], ["Y", 0.1462, 0.6182, 0.5403], ["O", 0.0298, 0.6521, 0.7545], ["Y", 0.564, 0.3291, 0.536], ["Y", 0.5136, 0.9847, 0.9329], ["O", 0.0255, 0.0151, 0.4896], ["Y", 0.3739, 0.5216, 0.6195], ["Y", 0.6747, 0.0242, 0.5283], ["O", 0.5296, 0.5181, 0.4956], ["Y", 0.3616, 0.5157, 0.8103], ["O", 0.8798, 0.3829, 0.461], ["Y", 0.6888, 0.9147, 0.7194], ["Y", 0.1049, 0.6936, 0.8941], ["Y", 0.6944, 0.4563, 0.6344], ["Y", 0.0794, 0.8297, 0.7961], ["O", 0.0134, 0.5681, 0.4864], ["O", 0.1574, 0.8648, 0.7244], ["O", 0.8146, 0.9677, 0.5738], ["O", 0.8533, 0.2966, 0.6322], ["Y", 0.1845, 0.367, 0.891], ["O", 0.3203, 0.9898, 0.9582], ["O", 0.6183, 0.6022, 0.9814], ["Y", 0.7139, 0.3773, 0.8036], ["O", 0.0034, 0.9423, 0.632], ["O", 0.4842, 0.2956, 0.9583], ["O", 0.7024, 0.6906, 0.5759], ["Y", 0.832, 0.7932, 0.6218], ["Y", 0.4416, 0.2185, 0.6302], ["Y", 0.0154, 0.9441, 0.5554], ["O", 0.7353, 0.9596, 0.9531], ["O", 0.5518, 0.5826, 0.6551], ["Y", 0.0189, 0.4687, 0.6341], ["O", 0.9679, 0.984, 0.7782], ["O", 0.858, 0.8812, 0.4554], ["Y", 0.8347, 0.8619, 0.8955], ["O", 0.4783, 0.9487, 0.8685], ["O", 0.2971, 0.1953, 0.8895], ["O", 0.3744, 0.8944, 0.4567], ["O", 0.7103, 0.1872, 0.7819], ["O", 0.657, 0.1738, 0.5739], ["Y", 0.3499, 0.0238, 0.5247], ["Y", 0.8472, 0.6172, 0.7207], ["Y", 0.3453, 0.8301, 0.8429], ["O", 0.0054, 0.2608, 0.9441], ["O", 0.1886, 0.8774, 0.8844], ["O", 0.2092, 0.379, 0.813], ["Y", 0.3389, 0.9668, 0.7262]]}, "definitions": "The barrier for holes is the channel's valence edge less the insulator's, and that for electrons is the insulator's conduction edge less the channel's. By our own rule, the glass's valence edge passes over one filled level for every 20 anions, which in oxides usually puts it 0.2 to 0.7 eV under the highest, and with nitrogen can put it further. Its conduction edge passes over up to as many empty levels that are spread over fewer than ten atoms.", "run_times": ["r²SCAN and HSE06 on the channel's crystal in our DFT code (8 atoms): 26 s on 16 vCPUs (Intel Xeon).", "melt, quench and vibrations of the glass with PET-MAD, 6 runs (100 atoms): 794 to 1,457 s each on 4 vCPUs (AMD EPYC, Intel Xeon).", "r²SCAN relaxation of the glass in our DFT code, 6 runs (100 atoms): 71 to 793 s each on 16 vCPUs (AMD EPYC, Intel Xeon).", "levels of the glass in our DFT code, once with HSE06 and twice with dielectric-dependent PBE0, 6 runs (100 atoms): 268 to 374 s each on 16 vCPUs (AMD EPYC, Intel Xeon).", "melt and quench of the insulator on the channel with PET-MAD, 10 runs (214 atoms): 526 to 1,783 s each on 16 vCPUs (AMD EPYC, Intel Xeon).", "r²SCAN relaxation of the stack in our DFT code, 10 runs (214 atoms): 92 to 303 s each on 16 vCPUs (AMD EPYC, Intel Xeon)."]}